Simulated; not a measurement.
{"formula": "HfFeRhGa", "space_group": "F-43m", "property": "band gap", "method": {"name": "HSE06, without phonons or spin–orbit coupling", "program": "dft", "known_error": "In our tests HSE06 closed several narrow gaps, of up to 0.3 eV, and an optical one of 0.75 eV. A zero can also be false where the real crystal has a lower symmetry."}, "notes": ["The remaining notes are on the crystal's structure and ground state.", "r²SCAN puts the magnetic metals Cr, Fe and Co too low in energy beside many of their compounds, so one that has been made can seem unstable, most of all where that element is among its competing phases.", "r²SCAN can give a metal moments that are too large, or that the real one lacks, and can choose the wrong order."], "structure": {"cell": {"a": 6.139}, "sites": [["Hf", "4a", 0, 0, 0], ["Fe", "4c", 0.25, 0.25, 0.25], ["Rh", "4d", 0.75, 0.75, 0.75], ["Ga", "4b", 0.5, 0.5, 0.5]], "relaxed_in": "r²SCAN", "starting_structure": "a calculated one from the Open Quantum Materials Database"}, "values": {"band_gap_eV": 0.0}, "ground_state": {"method": "r²SCAN", "program": "dft", "energy_above_hull_meV_per_atom": 107, "band_gap_eV": 0.0, "band_gap_with_spin_orbit_eV": 0.0, "magnetic_order": "antiferromagnetic"}, "notes_on_the_results": {"notes": ["The bands touch, cross or nearly do, so any gap is under 0.05 eV.", "The band edges aren't followed once the gap has closed, so how far the bands overlap or have crossed is unknown."]}, "run_times": {"this_property": ["HSE06 single point with band energies (8 atoms, 108 k-points, bands at 4 k-points, spin-polarised): 72 s on 16 vCPUs (AMD EPYC).", "HSE06 single point (8 atoms, 108 k-points, spin-polarised): 2.9 min on 16 vCPUs (AMD EPYC).", "Together these used 66 vCPU-minutes."]}}